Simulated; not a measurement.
{"formula": "Cd4Al6MoO16", "space_group": "I-43m", "property": "refractive index and optical absorption", "method": {"name": "r²SCAN by independent particles, moved to HSE06's gap, without excitons, local fields, phonons or spin–orbit coupling", "program": "dft", "known_error": "In our tests on 54 crystals with direct gaps over 1.2 eV, it missed the refractive index measured below the gap by 3% on average, while Abbe numbers were about a quarter too high, and absorption near the edge was often only half the measured."}, "notes": ["The onsets share the error of HSE06's gap. In our tests on 35 oxides of early transition metals to which it gave over 4 eV, HSE06's gap was always wider than the measured one, mostly an edge of absorption, by 1.0 eV on average.", "The remaining notes are on the crystal's structure and ground state.", "In a wide-gap oxide of Ti, V, Nb, Ta, Mo or W, the gap in r²SCAN is typically 0 to 15% below the measured edge of absorption, by our tests."], "structure": {"cell": {"a": 9.209}, "sites": [["Cd", "8c", 0.2504, 0.2504, 0.2504], ["Al", "12d", 0.25, 0.5, 0], ["Mo", "2a", 0, 0, 0], ["O", "8c", 0.1105, 0.1105, 0.1105], ["O", "24g", 0.1444, 0.1444, 0.5658]], "relaxed_in": "r²SCAN", "starting_structure": "a calculated one from the Materials Cloud three-dimensional crystals database, as copied in the data set Massive Atomic Diversity"}, "values": {"refractive_index_at_long_wavelengths": 1.72, "electronic_permittivity": 2.96, "refractive_index_at_589_nm": 1.75, "abbe_number": 39, "onset_of_direct_absorption_at_1_per_μm_eV": 5.38, "onset_above_band_gap_eV": 0.63, "onset_of_direct_absorption_at_10_per_μm_eV": 5.91, "direct_absorption_at_589_nm_per_μm": 0, "efficiency_of_an_ideal_solar_cell_0.5_μm_thick_by_direct_absorption_percent": 0.0}, "ground_state": {"method": "r²SCAN", "program": "dft", "energy_above_hull_meV_per_atom": 39, "magnetic_order": "none"}, "notes_on_the_results": {"notes": ["Every transition is moved up by 1.12 eV, which makes the least direct gap 4.89 eV, as in HSE06. The band gap in HSE06 is 4.75 eV, and without phonons nothing is absorbed between the two.", "The transition across r²SCAN's least direct gap, at Γ, is weak: its Kane energy 2|p|²/m is 0.31 eV, as a mean over polarisations. That is summed over the 6 transitions within about 0.03 eV of the lowest. The first transition at that point whose mean Kane energy is 1 eV or more lies 0.72 eV higher.", "Direct absorption that is under 1 per μm, but can still matter in a thick piece, begins at the least direct gap of 4.89 eV.", "Up to 12 eV, the mean ε₂, smoothed, has peaks of 4.6 at 6.4 eV, 2.7 at 8.0 eV and 2.9 at 10.7 eV."]}, "run_times": {"this_property": ["HSE06 single point with band energies (27 atoms, 3×3×3 k-mesh, bands at 3 k-points): 52 s on 16 vCPUs (AMD EPYC).", "r²SCAN single point with independent-particle optics, 2 runs (27 atoms, 4×4×4 k-mesh): 29 s (1 k-point for the optics, 53 empty bands) and 4.7 min (88 empty bands) on 4 vCPUs (AMD EPYC).", "Together these used 34 vCPU-minutes."]}}